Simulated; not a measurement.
{"formula": "V2Fe3Al", "space_group": "Cmmm", "property": "Bader charges", "method": {"name": "r²SCAN, with Bader's analysis of the density", "program": "our DFT code", "known_error": "In our tests on over 100 crystals, our DFT code's and VASP's mean charges of an element differed by 0.01 e in the median, and by about 0.3 e at most, in perchlorates, where our DFT code's match a calculation with all the electrons."}, "notes": ["Sites are numbered by element in the order of the structure's list, and are given only where an element's atoms differ by 0.05 e or more.", "A Bader charge is not an oxidation state: in a salt it's usually smaller, and in an alloy it also counts how the atoms share the space.", "Our own script averages the atoms' charges, and gives any maximum of the density on a bond between two like atoms of a non-metal or metalloid to those atoms.", "Electrons between the atoms, as in an electride, count as an atom's unless the density has a maximum there.", "The remaining notes are on the crystal's structure and ground state.", "r²SCAN puts the magnetic metals Cr, Fe and Co too low in energy beside many of their compounds, so one that has been made can seem unstable, most of all where that element is among its competing phases.", "r²SCAN can give a metal moments that are too large, or that the real one lacks, and can choose the wrong order."], "values": {"mean_charges_e": {"V": 0.87, "Fe": -1.1, "Al": 1.56}, "charges_of_unlike_sites_e": {"Fe1": -1.41, "Fe2": -0.94}, "mean_basin_volumes_Å3": {"V": 9.9, "Fe": 15.0, "Al": 6.8}}, "structure": {"cell": {"a": 4.127, "b": 12.239, "c": 2.845}, "sites": [["V", "4i", 0, 0.3362, 0], ["Fe", "2c", 0.5, 0, 0.5], ["Fe", "4j", 0, 0.1728, 0.5], ["Al", "2a", 0, 0, 0]], "relaxed_in": "r²SCAN", "starting_structure": "a calculated one from the Alexandria database"}, "ground_state": {"method": "r²SCAN", "program": "our DFT code", "energy_above_hull_meV_per_atom": 86, "magnetic_order": "antiferromagnetic"}, "run_times": {"this_property": ["Our DFT code, r²SCAN single point with Bader charges (12 atoms, 576 k-points, spin-polarised): 84 s on 16 vCPUs (Intel Xeon)."]}}